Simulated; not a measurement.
{"step": "HCOOH* → COOH* + H*", "covered_by": "Cl*, 8 in the cell, or 7.8 a nm²", "face": "Ir(111)", "about": "Part of a network of reactions for the thermal atomic layer deposition of Ir on itself. The slab was cut from the crystal at rev-vdW-DF2's lattice (a = 3.859 Å), and is 11.1 Å thick, with its lowest 67% of atoms held. In rev-vdW-DF2's tests of this slab with Cl, CO and an adatom, a finer k-mesh than the energies' moved an energy of adsorption by up to 0.02 eV (1.0%), a wider cell (where the site was the same) by 0.05 eV (2.3%), and more held layers by 0.06 eV (2.9%), where the percentages are of those energies' mean size.", "method": "Plane-wave PAW DFT in our DFT code. rev-vdW-DF2 made the structures and vibrations, from starts that learned potentials proposed, and r²SCAN+rVV10, optB88-vdW and RPBE are single points on those structures. optB88-vdW is close kin to rev-vdW-DF2, so their agreement shows little. RPBE has no dispersion, so it binds large fragments too weakly, to the slab and to each other. A star marks what is adsorbed. Energies are electronic, with no zero-point energy unless they say so. PET-MAD ran with D3 dispersion. The slab is Ir96, with its lowest 64 atoms held, in a cell of 1.03 nm² by 30 Å, with a dipole correction. Its k-mesh is 2×2 shifted for structures and 3×3 shifted for energies, which are extrapolated from a Gaussian smearing of 0.2 eV. Each energy had a search for lower electronic states. rev-vdW-DF2's also tested for a magnet, and the other methods have spin only where it found one. In a bond or a structure the slab's atoms are marked (s) and the layer's (l), and z is from the slab's highest atom under the layer alone. Atoms count as bonded within 1.22 times the sum of their covalent radii plus 0.1 Å, and hollows of different stacking aren't told apart. Wavenumbers are with the slab held still, so by the reduced mass the stretch of a bond to one of its atoms is too low, by up to about half where that atom is much the lighter. The layer is held still too, so the stretch of a heavy atom's bond to one of its light atoms can be several times too low. The layer's copies are spectators, and whatever the equation names is added to them. Every structure has that same count, which stay whole on the slab but are arranged anew, and its energy is taken against the layer alone, as its own search arranged it, which needn't be the lowest way. What is added can squeeze the spectators into the rest of a small cell, which can cost more than on a wide face at this coverage. Only a metal atom that is added, bare or in a complex, may bond to spectators, and not if one of its ligands is their like. Any other bond to one counts as another species, and so as another step. Whether such a layer would form, or last at a process's temperature, isn't tested here. Each reactant and product is at its lowest found, in a cell of its own with the whole layer.", "the_layer_alone_in_rev-vdW-DF2": {"copies_by_their_bonds": {"Cl to 1 Ir": 4, "Cl to 3 Ir": 4}}, "search": "The learned potential PET-MAD began 18 scans and 40 guesses with the bonds half made, tried tops in 96 further arrangements of the spectators, and refined the lowest. DFT tried 2 of its lowest paths, and a lower one may exist. Moves between sites, of the spectators too, are taken to be faster than the step.", "known_errors": ["Against 15 barriers of small molecules on Ru, Rh, Ir and NiAl, derived from measurements (three are those of functionals that match molecular beams, one of them RPBE), the mean absolute error was 0.41 eV (46% of the mean size) in rev-vdW-DF2, 0.50 (55%) in r²SCAN+rVV10, 0.35 (39%) in optB88-vdW and 0.16 (18%) in RPBE. On average rev-vdW-DF2 put the 7 from the gas 0.56 eV (77%) too low, the 5 splittings on the surface 0.29 eV (31%) too low and the 3 recombinations 0.28 eV (22%) too high. In rev-vdW-DF2, 29 differences between them of over 0.2 eV (0.87 on average) were 58% off, and 86% had the right sign. So rev-vdW-DF2 missed our pass mark (0.2 eV and 25%, with differences under 50% off and 85% right in sign). RPBE met it. Trends between faces are barely tested. No measured case had a halogen, a precursor or a large ligand, or was on Mo or a silicide.", "That check is of clean faces. Among spectators only two values were checked, water's binding among O on Ru and CO's barrier to burning among O on Rh (with 0.44 of a layer, against the measured 0.5), and the mean absolute error was 0.18 eV (20% of the mean size) in rev-vdW-DF2, 0.33 (37%) in r²SCAN+rVV10, 0.18 (21%) in optB88-vdW and 0.27 (30%) in RPBE. These are too few for a pass.", "A lower arrangement may exist. A fragment that is no step's reactant has seldom had such a start.", "Of 161 random states and tops on covered faces, a search twice as long from another seed found one lower by over 0.1 eV for 29 (18%), by 1.12 eV at most, and only a higher one for 25. It found one for 1 of the 2 that had none.", "In 14 random cases with no spin in the narrower cells, VASP's r²SCAN+rVV10 gave the saddles' heights over their two ends within 0.008 eV of this program's on average (1.0% of their mean size), and 0.04 eV at worst."], "outcome": "The top is a saddle that was converged on DFT's forces, with a negative curvature along its mode. DFT relaxations from its two sides gave the structures before and after it. Those could stop at 0.05 eV/Å, so either may be a shelf and no true minimum.", "top_above_the_reactants_eV": {"covered": {"rev-vdW-DF2": 0.62, "r²SCAN+rVV10": 0.48, "optB88-vdW": 0.64, "RPBE": 1.42, "range": "0.94 eV, 119% of their mean size (0.16 eV without RPBE)"}, "clean": {"rev-vdW-DF2": 0.65, "r²SCAN+rVV10": 0.65, "optB88-vdW": 0.7, "RPBE": 0.82}}, "top_above_the_free_molecule_eV": {"covered": {"rev-vdW-DF2": 0.33, "r²SCAN+rVV10": 0.13, "optB88-vdW": 0.28, "RPBE": 1.48, "range": "1.35 eV, 243% of their mean size (0.20 eV without RPBE)", "signs": "agree"}, "clean": {"rev-vdW-DF2": -0.09, "r²SCAN+rVV10": -0.31, "optB88-vdW": -0.05, "RPBE": 0.76}}, "top_above_the_products_eV": {"covered": {"rev-vdW-DF2": 0.89, "r²SCAN+rVV10": 0.92, "optB88-vdW": 0.9, "RPBE": 0.84, "range": "0.08 eV, 9% of their mean size (0.03 eV without RPBE)"}, "clean": {"rev-vdW-DF2": 1.35, "r²SCAN+rVV10": 1.52, "optB88-vdW": 1.34, "RPBE": 1.37}}, "reaction_energy_eV": {"covered": {"rev-vdW-DF2": -0.28, "r²SCAN+rVV10": -0.44, "optB88-vdW": -0.26, "RPBE": 0.58, "range": "1.02 eV, 262% of their mean size (0.18 eV without RPBE)", "signs": "differ, but only by RPBE's"}, "clean": {"rev-vdW-DF2": -0.7, "r²SCAN+rVV10": -0.87, "optB88-vdW": -0.64, "RPBE": -0.56}}, "rise_of_the_top_from_the_clean_face_eV": {"rev-vdW-DF2": 0.42, "r²SCAN+rVV10": 0.44, "optB88-vdW": 0.33, "RPBE": 0.72, "range": "0.39 eV, 82% of their mean size (0.11 eV without RPBE)", "signs": "agree"}, "rates": {"about": "By transition-state theory, at kT/h over the highest in free energy of the top and the two sides, with no tunnelling, diffusion or count of equivalent paths. Where two fragments meet, a constant is per site, and is to be multiplied by both coverages. The adsorbate's atoms vibrate harmonically on a rigid slab, with imaginary modes and those under 50 cm⁻¹ raised to that, which understates the entropy of what is loosely bound. They leave out the layer's own vibrations and the entropy of its arrangements.", "°C": [200, 300, 400], "forward": {"rev-vdW-DF2_zero_point_change_to_the_top_eV": -0.07, "rev-vdW-DF2_prefactor_over_the_top_at_300_°C_per_s": "2.8e+10", "log10_rate_constant_per_s": {"rev-vdW-DF2": [4.7, 5.6, 6.3], "r²SCAN+rVV10": [6.1, 6.8, 7.3], "optB88-vdW": [4.5, 5.5, 6.2], "RPBE": [-3.9, -1.5, 0.3], "range": [10.0, 8.3, 7.0], "range_without_RPBE": [1.6, 1.3, 1.1]}}, "backward": {"rev-vdW-DF2_zero_point_change_to_the_top_eV": 0.01, "rev-vdW-DF2_prefactor_over_the_top_at_300_°C_per_s": "9.6e+12", "log10_rate_constant_per_s": {"rev-vdW-DF2": [3.4, 5.1, 6.3], "r²SCAN+rVV10": [3.1, 4.8, 6.1], "optB88-vdW": [3.3, 5.0, 6.2], "RPBE": [3.9, 5.5, 6.6], "range": [0.8, 0.7, 0.5], "range_without_RPBE": [0.3, 0.3, 0.2]}}, "from_the_gas": {"about": "Of an ideal gas that is trapped at every collision, and then either leaves or takes this step, on 15 sites a nm². It assumes a free way to where the path begins, which may be a ready hole in the layer, so the real chance may be orders of magnitude lower.", "collisions_per_site_and_s_at_10_Pa": [12000.0, 11000.0, 10000.0], "log10_chance_per_collision_if_the_way_in_is_free": {"rev-vdW-DF2": [-8.2, -7.6, -7.2], "r²SCAN+rVV10": [-6.1, -5.9, -5.7], "optB88-vdW": [-7.7, -7.2, -6.8], "RPBE": [-20.5, -17.8, -15.8], "range": [14.4, 11.9, 10.1], "range_without_RPBE": [2.1, 1.7, 1.5]}}}, "in_rev-vdW-DF2": {"apart": {"HCOOH*": "it lies clear of the slab", "H*": "H to 1 Ir", "COOH*": "O to 1 Ir; C to 1 Ir"}, "along_the_path": {"before": {"eV_against_the_top_on_the_structures_mesh": -0.11, "parting_C2–H3_Å": 1.11, "bonded": "O to 1 Ir"}, "top": {"eV_against_the_top_on_the_structures_mesh": 0.0, "parting_C2–H3_Å": 1.19, "bonded": "O to 1 Ir; C to 1 Ir; H to 1 Ir"}, "after": {"eV_against_the_top_on_the_structures_mesh": -0.66, "parting_C2–H3_Å": 2.52, "bonded": "O to 1 Ir; C to 1 Ir; H to 3 Ir"}}, "at_the_top": {"bonds_to_the_slab_Å": {"O1–Ir(s)": [2.2], "C2–Ir(s)": [2.38], "H3–Ir(s)": [1.88]}, "own_bonds_Å": {"O1–C2": 1.25, "C2–H3": 1.19, "C2–O4": 1.3, "O4–H5": 1.02}, "bader_charge_e": 0.01, "bader_charges_e": {"O1": -1.04, "C2": 1.44, "H3": 0.1, "O4": -1.07, "H5": 0.59}, "work_function_eV": {"the_layer_alone": 6.01, "with_it": 5.89}, "wavenumbers_cm-1": "114i 114 167 213 272 324 646 788 936 1097 1251 1338 1539 1974 2874", "to_the_nearest_spectators_Å": ["H5–Cl(l) 2.02", "H3–Cl(l) 2.40", "O1–Cl(l) 3.02"], "structure_Å": "O1 0.00 0.00 2.07; C2 -0.63 -1.08 2.18; H3 -0.21 -2.09 1.70; O4 -1.46 -1.29 3.16; H5 -1.84 -2.23 3.05; Ir(s) 0.43 0.39 -0.05; Ir(s) -0.93 -1.93 -0.03; Cl(l) -2.47 -4.02 2.37; Cl(l) 0.87 -4.14 2.31; Cl(l) 1.49 2.61 2.28"}}, "notes": ["HCOOH* is bound differently on the clean face (O to 1 Ir), so the two faces' values are of unlike states."], "run_times": ["a search for a fragment's layers with the learned potential PET-MAD (112 atoms): 2,053 s on 16 vCPUs (AMD EPYC).", "anneals by molecular dynamics, and relaxations with a learned potential, and not DFT (104 atoms): 101 s on one shared H100.", "relaxations with a learned potential, and not DFT (104 atoms): 1 s on one shared H100.", "rev-vdW-DF2 relaxation of a slab in our DFT code, 5 runs (104 atoms): 65 to 314 s each on 16 vCPUs (AMD EPYC, Intel Xeon).", "rev-vdW-DF2 single point on a slab in our DFT code, with a search for lower electronic states, 4 runs (104 to 109 atoms): 75 to 796 s each on 16 vCPUs (AMD EPYC, Intel Xeon).", "a search for a fragment's poses with the learned potential PET-MAD (101 atoms): 772 s on 16 vCPUs (AMD EPYC).", "a search for a step's saddles with the learned potential PET-MAD, 2 runs (101 to 109 atoms): 1,424 to 2,214 s each on 16 vCPUs (AMD EPYC, Intel Xeon).", "a search for a fragment's poses among spectators with the learned potential PET-MAD (109 atoms): 911 s on 16 vCPUs (Intel Xeon).", "rev-vdW-DF2 search for a saddle and its ends in our DFT code, with the learned potential PET-MAD choosing the steps (109 atoms): 1,198 s on 16 vCPUs (Intel Xeon).", "r²SCAN+rVV10 single point on a slab in our DFT code, with a search for lower electronic states, 2 runs (104 to 109 atoms): 359 to 575 s each on 16 vCPUs (AMD EPYC, Intel Xeon).", "optB88-vdW single point on a slab in our DFT code, with a search for lower electronic states, 2 runs (104 to 109 atoms): 101 to 111 s each on 16 vCPUs (AMD EPYC).", "RPBE single point on a slab in our DFT code, with a search for lower electronic states, 2 runs (104 to 109 atoms): 64 to 110 s each on 16 vCPUs (AMD EPYC, Intel Xeon).", "rev-vdW-DF2 force constants of an adsorbate by finite differences in our DFT code (109 atoms): 1,114 s on 16 vCPUs (Intel Xeon)."]}